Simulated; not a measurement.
{"series": "BiTeBr (Te–Bi–Br from the bottom) on one layer, parallel, on a common lattice", "what_changes": "the lower layer", "about": "These values are gathered from the members' own records, and the series may have further members that aren't given here. A pair of members is compared in the methods that have both. The methods disagree on it if two put it in opposite orders, each by more than any stated margin, and it's otherwise too close to tell if one is within that margin. Signs are counted likewise. A percentage is null where the mean size is within the margin. Agreement between methods doesn't show that they're right.", "quantities": [{"quantity": "the barrier to sliding out of the lower hollow, in meV per cell"}, {"quantity": "the binding energy, in meV/Å²"}, {"quantity": "the spacing in the lower hollow, in Å", "methods_and_checks": ["Plane-wave PAW DFT in VASP, for free-standing layers with static nuclei, each in its method's own structure. Any values in HSE06 or the RPA are instead single points on the r²SCAN+rVV10 structures. Each layer's type of structure is assumed, and it may never have been made in that form. r²SCAN+rVV10's steps are 10% off measured ones in bilayers and 20% in thicker stacks, for BN and dichalcogenides. It puts MoS₂'s above those of WS₂, MoSe₂ and WSe₂, where the one study of all four puts it lowest. Barriers, binding energies and gaps weren't checked against measurements, and the one wall's width that was is 51% too large. "], "members": [{"member": "BiTeBr (Br–Bi–Te from the bottom)", "r²SCAN+rVV10": 3.232, "LDA": 2.827}, {"member": "BiTeBr (Te–Bi–Br from the bottom)", "note": "Its HSE06 values are at 380 eV and 9×9 k-points, which is finer than in most cases.", "r²SCAN+rVV10": 3.141, "LDA": 2.851}], "agreement": {"margin": 0.005, "all methods": {"on_each_member's_sign": {"agree": 2, "disagree": 0}, "on_each_pair's_order": {"agree": 0, "disagree": 1}}, "LDA against r²SCAN+rVV10": {"on_each_member's_sign": {"agree": 2, "disagree": 0}, "on_each_pair's_order": {"agree": 0, "disagree": 1}, "mean_difference": -0.348, "mean_absolute_difference_as_percent_of_the_mean_size": 10.9, "mean_absolute_difference_in_changes_between_members_as_percent_of_their_mean_size": 126.4}}}, {"quantity": "the gap in the hollow that is lower in r²SCAN+rVV10, in eV", "methods_and_checks": ["Plane-wave PAW DFT in VASP, for free-standing layers with static nuclei, each in its method's own structure. Any values in HSE06 or the RPA are instead single points on the r²SCAN+rVV10 structures. Each layer's type of structure is assumed, and it may never have been made in that form. r²SCAN+rVV10's steps are 10% off measured ones in bilayers and 20% in thicker stacks, for BN and dichalcogenides. It puts MoS₂'s above those of WS₂, MoSe₂ and WSe₂, where the one study of all four puts it lowest. Barriers, binding energies and gaps weren't checked against measurements, and the one wall's width that was is 51% too large. "], "members": [{"member": "BiTeBr (Br–Bi–Te from the bottom)", "r²SCAN+rVV10": 1.457, "LDA": 0.976, "HSE06": 1.712}, {"member": "BiTeBr (Te–Bi–Br from the bottom)", "note": "Its HSE06 values are at 380 eV and 9×9 k-points, which is finer than in most cases.", "r²SCAN+rVV10": 1.196, "LDA": 1.007, "HSE06": 1.416}], "agreement": {"margin": 0.02, "all methods": {"on_each_member's_sign": {"agree": 2, "disagree": 0}, "on_each_pair's_order": {"agree": 0, "disagree": 1}}, "LDA against r²SCAN+rVV10": {"on_each_member's_sign": {"agree": 2, "disagree": 0}, "on_each_pair's_order": {"agree": 0, "disagree": 1}, "mean_difference": -0.335, "mean_absolute_difference_as_percent_of_the_mean_size": 25.3, "mean_absolute_difference_in_changes_between_members_as_percent_of_their_mean_size": 111.9}, "HSE06 against r²SCAN+rVV10": {"on_each_member's_sign": {"agree": 2, "disagree": 0}, "on_each_pair's_order": {"agree": 1, "disagree": 0}, "mean_difference": 0.237, "mean_absolute_difference_as_percent_of_the_mean_size": 17.9, "mean_absolute_difference_in_changes_between_members_as_percent_of_their_mean_size": 13.4}}}]}